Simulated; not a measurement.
{"formula": "CuHg3S4", "space_group": "Pmn2_1", "property": "relaxed structure and formation energy", "method": {"name": "r²SCAN", "program": "our DFT code", "known_error": "On compounds other than oxides and halides in our tests, it missed measured formation enthalpies by 0.06 eV per atom and volumes by 1.6% on average. Its competing phases and elements may have used any of our builds. Put on one zero, their energies agreed within 0.13 meV per atom in nine of ten, but about one magnetic run in fifty ended in another state."}, "notes": ["A learned potential took the relaxation's first steps, and DFT finished it. No distortion of lower symmetry was looked for, except any that an order of spins or orbitals brings, so the crystal may be unstable against one.", "The values with spin–orbit coupling rest on a further run, with no atom moved. All the others leave it out. In our tests on six compounds, our DFT code and VASP differed by 0.01 eV per atom on average in the coupling's effect on the formation energy.", "The hull is built from a list of measured and predicted phases of these elements, in the same method. Most of those were relaxed by a learned potential and then loosely by DFT, which in a few left the potential's cell as it was.", "In our tests the cohesive energies of 22 transition metals missed by 0.4 eV per atom on average, and a compound carries its elements' errors in proportion.", "The states at the Fermi level are averaged over about 0.1 eV.", "A label such as Hg1 counts that element's sites, in the structure's order.", "Our list of phases has no other structure of this formula, so none was compared."], "values": {"formation_energy_eV_per_atom": -0.191, "energy_above_hull_meV_per_atom": 63, "cohesive_energy_eV_per_atom": 2.33, "band_gap_eV": 0.0, "states_at_fermi_level_per_eV_per_atom": 0.44, "unenhanced_sommerfeld_coefficient_mJ_per_K2_per_mol_of_atoms": 1.03, "density_g_per_cm3": 7.03, "volume_Å3_per_atom": 23.43, "magnetic_order": "none", "formation_energy_with_spin_orbit_eV_per_atom": -0.204, "band_gap_with_spin_orbit_eV": 0.0, "states_at_fermi_level_with_spin_orbit_per_eV_per_atom": 0.44, "dimensions_of_bonding": 3, "is_polar": true, "nearest_neighbours_Å": {"Cu–S": 2.26, "Hg–S": 2.55}, "neighbours": {"Cu": "4 S (3 at 2.26 and 1 at 2.27 Å) [CuS₄ tetrahedron]", "Hg1": "4 S (1 at 2.55, 1 at 2.56 and 2 at 2.57 Å) [HgS₄ tetrahedron, angles 106 to 115°]", "Hg2": "4 S (2 at 2.55 and 2 at 2.56 Å) [HgS₄ tetrahedron, angles 104 to 112°]", "S1": "1 Cu at 2.27 Å and 3 Hg (2 at 2.55 and 1 at 2.56 Å)", "S2": "1 Cu at 2.26 Å and 3 Hg (1 at 2.55 and 2 at 2.56 Å)", "S3": "1 Cu at 2.26 Å and 3 Hg (1 at 2.55, 1 at 2.56 and 1 at 2.57 Å)"}, "shortest_distances_of_other_pairs_Å": {"Hg–Hg": 3.97}, "lowest_mixture_of_other_formulas": [{"formula": "HgS", "space_group": "P3_221", "share_of_atoms": 0.75, "formation_energy_eV_per_atom": -0.24, "structure_is_from": "the Materials Project"}, {"formula": "CuS", "space_group": "R-3m", "share_of_atoms": 0.25, "formation_energy_eV_per_atom": -0.293, "structure_is_from": "our own calculations"}], "energy_above_that_mixture_meV_per_atom": 63}, "structure": {"cell": {"a": 8.038, "b": 6.989, "c": 6.672}, "sites": [["Cu", "2a", 0, 0.1696, 0], ["Hg", "2a", 0, 0.8399, 0.4967], ["Hg", "4b", 0.2498, 0.6701, 0.9932], ["S", "2a", 0, 0.1718, 0.6605], ["S", "2a", 0, 0.8656, 0.1147], ["S", "4b", 0.2301, 0.3223, 0.1125]], "relaxed_in": "r²SCAN", "before_relaxation": {"source": "a calculated one from the Alexandria database", "space_group": "Pmn2_1", "cell": {"a": 8.154, "b": 7.069, "c": 6.748}, "sites": [["Cu", "2a", 0, 0.1699, 0], ["Hg", "2a", 0, 0.84, 0.4967], ["Hg", "4b", 0.2498, 0.67, 0.9937], ["S", "2a", 0, 0.1721, 0.6605], ["S", "2a", 0, 0.8661, 0.1136], ["S", "4b", 0.2296, 0.3215, 0.1118]]}}, "notes_on_the_results": {"notes": ["Through its 4 S, Cu shares corners with 12 Hg. Through its 4 S, each Hg shares corners with 4 Cu and 8 Hg (Hg–S–Hg 102 to 107°).", "The formation energy is relative to fcc Cu, solid Hg and orthorhombic S₈.", "The CuS in the mixture lies 8 meV per atom below a measured form, which is in space group P6_3/mmc (COD 9009723).", "The relaxed crystal is itself among the listed phases, one from Alexandria.", "No lower state came from starting with parallel or opposed spins."]}, "run_times": {"relaxation_and_ground_state": ["The learned potential PET-MAD, first guess at the structure, which DFT may not use (16 atoms): 28 s on 4 vCPUs (AMD EPYC).", "Our DFT code, r²SCAN single point, 7 runs: from 18 s (16 atoms, 96 k-points, light settings) to 2.8 min (32 atoms, 48 k-points, spin-polarised, light settings) on 4 vCPUs, summing to 7.1 min.", "Our DFT code, r²SCAN single point, 5 runs (spin-polarised, light settings): from 16 s (16 atoms, 96 k-points) to 67 s (32 atoms, 48 k-points) on 16 vCPUs, summing to 3.2 min.", "Our DFT code, r²SCAN relaxation (16 atoms, 96 k-points, 5 steps): 43 s on 4 vCPUs (Intel Xeon 6975P-C).", "Our DFT code, r²SCAN relaxation (16 atoms, 240 k-points, 5 steps): 49 s on 16 vCPUs (AMD EPYC).", "Our DFT code, r²SCAN single point with band energies (16 atoms, 120 k-points, bands at 138 k-points): 35 s on 16 vCPUs (AMD EPYC).", "Our DFT code, r²SCAN single point with density of states (16 atoms, 54 k-points, 432-point k-mesh for the density of states): 50 s on 4 vCPUs (AMD EPYC).", "Our DFT code, r²SCAN+SOC single point with density of states (16 atoms, 54 k-points, 432-point k-mesh for the density of states): 5 s on one H100 GPU.", "Together these used 1.8 vCPU-hours and 5 s of an H100."]}}